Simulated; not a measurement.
{"material": "amorphous Si₇₉Al₁₁Ba₁₀ oxide", "family": "silicate glasses and oxynitrides", "design": {"base": "Si", "second": "Ba", "second_percent": 10, "third": "Al", "third_percent": 11, "fourth": null, "fourth_percent": 0, "nitrogen": 0}, "nominal_atomic_percent": {"Al": 3.87, "Ba": 3.51, "O": 64.85, "Si": 27.77}, "method": "One cell of this glass, which learned potentials quenched from the melt and DFT then relaxed. One cell's values scatter about the glass's. Springs kept the hot anions from pairing. So fast a quench leaves more disorder than a real glass has, and the composition may really crystallise or unmix. VASP then calculated the cells in r²SCAN+rVV10 at one k-point, without spin. A cell counts as relaxed if no force is over 0.15 eV/Å. A learned potential proposes how the ions follow a strain or a field, and directions in which it slides are pinned. That can leave one cell's modulus a fifth too high. The moduli are Voigt's averages, an upper bound. Neighbours are counted within 1.32 times the cation's usual distance to its three nearest anions, and their means are over the cations. The mean bond length averages each kind of bond's median. The formation energy is from the elements' crystals and molecules, whose runs had their own cutoff and k-meshes, with no correction. The electrons' responses are plain r²SCAN's. The spectrum is of independent electrons on a finer mesh, with the empty bands raised by HSE06's shift. Tauc's line is fitted where α is 30,000 to 200,000 per cm, and no gap is given where it ends well below the cells' lowest transitions. The index is at 633 nm, from ε∞ in a finite field, with that spectrum's dispersion.", "check_against_measurements": {"summary": "Against measurements on dense films and bulk glasses of oxides and oxynitrides, this method's mean error, and its root-mean-square error in a change, were: density 1% low and 5% (45 cases); Young's modulus 18% low and 21% (29 cases); index 1% high and 3% (34 cases); dielectric constant κ 3% low and 37% (76 cases); Tauc gap 13% low and 23% (31 cases, and 1 with no value). Over amorphous materials of all sorts, they were 1% high and 2% for 50 bond lengths, and 1% high and 13% for 53 coordination numbers. No formation energy or thermal conductivity was compared.", "properties": {"density": {"bar": "met", "least_change_taken_as_resolved": "12%"}, "Young's modulus": {"bar": "missed, with an error in a change of 21% (23% among films), against a bar of 11% and 64% for predicting no change", "least_change_taken_as_resolved": "26%"}, "refractive index": {"bar": "missed, with an error in a change of 4.1% among films, against a bar of 3.5% and 19% for predicting no change", "least_change_taken_as_resolved": "7%"}, "dielectric constant κ": {"bar": "missed, with an error in a change of 37% (45% among films), against a bar of 15% and 90% for predicting no change", "least_change_taken_as_resolved": "57%"}, "Tauc gap": {"bar": "missed, with an error in a change of 23%, against a bar of 9% and 39% for predicting no change", "least_change_taken_as_resolved": "26%"}, "mean bond length": {"bar": "missed, with an error in a change of 2.7% among films, against a bar of 2% and 22% for predicting no change", "least_change_taken_as_resolved": "4%"}, "mean coordination number": {"bar": "missed, with an error in a change of 13% (15% among films), against a bar of 10% and 69% for predicting no change", "least_change_taken_as_resolved": "17%"}}}, "atoms_in_the_cell": {"Al": 4, "Ba": 3, "O": 65, "Si": 28}, "density_g_per_cm3": 2.578, "youngs_modulus_gpa": 62.381, "mean_coordination": 4.314, "mean_bond_length_angstrom": 1.813, "formation_energy_ev_per_atom": -3.029, "static_dielectric_constant": 5.168, "refractive_index": 1.504, "tauc_gap_ev": 7.072, "bulk_modulus_gpa": 37.242, "shear_modulus_gpa": 25.549, "electronic_dielectric_constant": 2.236, "hse06_gap_between_levels_at_gamma_ev": 5.768, "failures": [], "structure_from_the_learned_potential": {"cubic_cell_side_angstrom": 11.519, "positions_angstrom": {"Al": [[4.842, 9.994, 11.448], [11.098, 6.78, 8.543], [4.421, 4.054, 0.031], [1.851, 8.449, 0.286]], "Ba": [[6.047, 4.132, 3.264], [4.825, 1.406, 7.781], [9.821, 8.412, 5.766]], "O": [[5.424, 7.021, 7.168], [5.011, 5.684, 11.368], [11.466, 8.433, 7.991], [8.083, 7.706, 11.306], [5.963, 11.145, 6.501], [8.211, 3.112, 3.435], [8.485, 0.087, 9.712], [1.065, 5.961, 8.698], [10.703, 2.522, 4.365], [1.873, 10.173, 8.924], [6.282, 10.516, 3.837], [8.862, 11.181, 0.762], [10.049, 6.341, 7.144], [10.431, 4.303, 2.557], [6.106, 7.776, 9.44], [1.234, 8.696, 1.873], [11.464, 0.317, 0.476], [0.972, 2.764, 0.25], [7.002, 8.756, 5.691], [4.26, 9.071, 3.253], [2.528, 2.021, 6.374], [6.104, 5.172, 8.96], [9.354, 4.197, 5.831], [3.72, 6.255, 8.909], [2.323, 0.852, 1.508], [2.498, 4.586, 10.548], [10.783, 10.385, 9.553], [0.408, 8.989, 4.236], [5.164, 10.814, 1.415], [8.313, 11.002, 5.173], [7.248, 2.965, 9.86], [1.393, 11.445, 3.767], [10.095, 6.642, 9.908], [4.738, 2.988, 5.161], [0.785, 5.255, 0.998], [6.683, 0.988, 11.399], [6.809, 9.996, 10.902], [0.028, 6.657, 3.109], [5.971, 3.379, 0.808], [0.107, 3.248, 6.831], [9.884, 6.325, 1.034], [9.416, 10.672, 7.385], [7.651, 6.247, 5.993], [4.724, 2.705, 10.344], [10.55, 10.754, 2.717], [9.567, 1.613, 6.492], [5.285, 6.992, 4.639], [4.63, 6.614, 2.258], [3.954, 0.141, 3.542], [8.401, 4.601, 8.155], [2.044, 0.729, 10.449], [0.715, 8.427, 10.512], [9.966, 1.748, 1.996], [2.488, 3.941, 8.101], [2.549, 7.298, 3.836], [10.858, 11.043, 5.318], [5.142, 8.313, 0.269], [3.181, 3.908, 1.276], [8.398, 9.064, 9.095], [2.248, 4.211, 5.451], [4.376, 10.955, 9.892], [2.558, 2.3, 3.669], [2.883, 9.86, 11.43], [2.836, 7.059, 0.365], [8.169, 5.18, 10.781]], "Si": [[0.484, 9.342, 9.228], [8.82, 5.354, 6.807], [9.723, 2.94, 3.08], [2.426, 5.268, 9.069], [10.199, 0.254, 1.487], [11.037, 5.626, 1.926], [2.777, 10.837, 10.111], [6.319, 7.277, 5.879], [9.517, 0.073, 6.062], [1.814, 4.143, 0.468], [2.567, 0.803, 3.09], [1.717, 3.419, 6.786], [9.124, 6.459, 11.134], [5.302, 6.55, 8.719], [4.154, 7.5, 3.524], [6.192, 2.468, 11.023], [0.08, 10.586, 3.934], [7.291, 8.551, 10.205], [10.341, 2.918, 5.876], [1.305, 1.186, 0.299], [4.94, 10.516, 2.949], [4.406, 6.94, 0.628], [6.768, 10.427, 5.373], [1.135, 7.867, 3.216], [9.295, 10.424, 8.967], [7.492, 4.517, 9.483], [7.746, 11.363, 11.136], [3.179, 2.884, 5.038]]}}, "structure_relaxed_by_dft": {"cubic_cell_side_angstrom": 11.476, "positions_angstrom": {"Al": [[4.831, 9.966, 11.381], [11.029, 6.755, 8.54], [4.368, 4.038, 0.023], [1.84, 8.434, 0.273]], "Ba": [[6.045, 4.165, 3.24], [4.875, 1.493, 7.705], [9.804, 8.351, 5.695]], "O": [[5.39, 6.998, 7.12], [4.991, 5.655, 11.287], [11.398, 8.397, 7.963], [8.027, 7.662, 11.319], [5.991, 11.132, 6.477], [8.182, 3.096, 3.429], [8.432, 0.089, 9.657], [1.031, 5.922, 8.691], [10.652, 2.436, 4.374], [1.879, 10.124, 8.857], [6.26, 10.462, 3.81], [8.853, 11.102, 0.744], [9.994, 6.316, 7.142], [10.451, 4.255, 2.615], [6.099, 7.723, 9.391], [1.248, 8.664, 1.869], [11.452, 0.287, 0.487], [0.955, 2.762, 0.244], [6.997, 8.726, 5.668], [4.216, 9.042, 3.211], [2.538, 2.027, 6.331], [6.054, 5.122, 8.878], [9.33, 4.172, 5.8], [3.684, 6.25, 8.867], [2.355, 0.881, 1.481], [2.506, 4.565, 10.524], [10.753, 10.399, 9.479], [0.468, 8.983, 4.246], [5.139, 10.783, 1.393], [8.311, 10.954, 5.101], [7.181, 2.924, 9.812], [1.386, 11.475, 3.746], [10.046, 6.602, 9.921], [4.74, 3.065, 5.178], [0.756, 5.265, 0.987], [6.667, 0.98, 11.398], [6.771, 9.959, 10.862], [0.007, 6.654, 3.121], [5.925, 3.371, 0.806], [0.103, 3.208, 6.829], [9.776, 6.245, 1.093], [9.324, 10.569, 7.332], [7.621, 6.211, 5.961], [4.665, 2.667, 10.319], [10.515, 10.7, 2.734], [9.5, 1.589, 6.514], [5.283, 6.971, 4.593], [4.613, 6.586, 2.223], [3.949, 0.156, 3.533], [8.366, 4.548, 8.124], [2.04, 0.735, 10.381], [0.682, 8.432, 10.481], [9.931, 1.728, 1.975], [2.484, 3.919, 8.084], [2.545, 7.24, 3.83], [10.849, 11.004, 5.339], [5.136, 8.282, 0.235], [3.154, 3.918, 1.299], [8.394, 8.999, 9.115], [2.22, 4.23, 5.444], [4.385, 10.92, 9.827], [2.592, 2.348, 3.637], [2.881, 9.832, 11.363], [2.822, 7.039, 0.328], [8.093, 5.143, 10.744]], "Si": [[0.475, 9.327, 9.177], [8.784, 5.317, 6.783], [9.696, 2.896, 3.086], [2.406, 5.249, 9.044], [10.176, 0.226, 1.487], [10.983, 5.595, 1.956], [2.782, 10.804, 10.036], [6.302, 7.254, 5.844], [9.479, 0.055, 6.044], [1.789, 4.143, 0.483], [2.58, 0.846, 3.067], [1.706, 3.404, 6.771], [9.055, 6.408, 11.129], [5.269, 6.519, 8.668], [4.141, 7.471, 3.494], [6.139, 2.436, 10.993], [0.108, 10.574, 3.944], [7.252, 8.504, 10.198], [10.292, 2.874, 5.878], [1.314, 1.186, 0.283], [4.918, 10.482, 2.927], [4.392, 6.912, 0.596], [6.769, 10.392, 5.339], [1.142, 7.845, 3.217], [9.251, 10.375, 8.924], [7.434, 4.476, 9.438], [7.72, 11.314, 11.094], [3.181, 2.929, 5.019]]}}, "run_times": ["melt and quench on the learned potential PET-MAD-S 1.6 (with VASP's single points, to correct its pressure), 6 runs (100 to 102 atoms): 6,577 to 7,485 s each on 4 vCPUs (AMD EPYC).", "r²SCAN+rVV10 relaxation in VASP, 6 runs (100 to 102 atoms): 449 to 1,007 s each on 16 vCPUs (AMD EPYC, Intel Xeon).", "r²SCAN response to a field in VASP, 4 runs (100 to 102 atoms): 781 to 2,926 s each on 16 vCPUs (AMD EPYC, Intel Xeon).", "r²SCAN+rVV10 force constants in VASP, 4 runs (100 to 102 atoms): 628 to 1,452 s each on 16 vCPUs (AMD EPYC).", "r²SCAN+rVV10 elastic constants in VASP, 5 runs (100 to 102 atoms): 781 to 1,456 s each on 16 vCPUs (AMD EPYC, Intel Xeon).", "HSE06 levels in VASP, 4 runs (100 to 102 atoms): 136 to 250 s each on 16 vCPUs (AMD EPYC, Intel Xeon).", "r²SCAN optical spectrum in VASP, 4 runs (100 to 102 atoms): 597 to 978 s each on 16 vCPUs (AMD EPYC, Intel Xeon).", "r²SCAN response to a field in VASP (again, by damped steps, as the Born charges had missed their sum rule), 2 runs (100 to 102 atoms): 2,104 to 3,103 s each on 16 vCPUs (AMD EPYC).", "r²SCAN+rVV10 elastic constants in VASP, with no result: 1,133 s on 16 vCPUs (Intel Xeon)."]}